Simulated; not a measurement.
{"title": "A matched pair for the selective deposition of Mo: MoCl₅, with butanal as the inhibitor, on Mo(110) and on TiO₂", "precursor": "MoCl₅ [molybdenum pentachloride]", "inhibitor": "butanal", "co-reactant": "H₂ [hydrogen]", "series": ["Selective deposition: MoCl₅ [molybdenum pentachloride], after each inhibitor, on two surfaces. The first is bare Mo(110), and the second is amorphous TiO₂ with 4.1 OH per nm²", "Selective deposition: MoCl₅ [molybdenum pentachloride], after butanal, on two surfaces. The first is bare Mo(110), and the second is each member in turn"], "method": "Plane-wave PAW DFT, on periodic slabs. Learned potentials quenched any glass and proposed the poses and paths, and r²SCAN+rVV10 refined the lowest, so it gives the structures, bond lengths and charges. The other functionals' energies are single points on those structures, with hybrids only where the slab has a gap. A lower pose or path may exist, and only a few sorts of first reaction were searched. On a layer those were up to three sorts at what is left of the surface, and one attack on the inhibitor.", "known_errors": "Such calculations failed our test of whether they predict a measured selectivity. A kinetic rule, which we fixed beforehand, turned their energies into a call of growth on one surface, on the other, or with no selectivity. It was right for 22 of 50 published cases (44%), where always saying “no selectivity” is right for 25. Of the 25 selective cases it got 6 and had 3 backwards, and it called 9 of the other 25 selective. Where all the functionals agreed it was right for 19 of 38. On 24 further cases it got 11, as does that same guess. This tests the slabs, the energies and that rule together, and says nothing of any one energy's accuracy. The simpler comparisons of rates that are given here weren't tested themselves, and neither they nor the methods' agreement should be read as a forecast of whether or where a film grows. Each surface is one small, ideal patch, which is taken to stay as it is. A rate is that of the most reactive site that was found, however scarce, so a face with few such sites can seem as reactive as one with many. Steps, grain boundaries, dirt, later reactions, the precursor's decomposition in the gas and the growth of nuclei are left out, so a ratio of first steps' rates isn't a film's selectivity. This method's transition states missed our check against measurements: r²SCAN+rVV10 put 18 of 19, mostly of small molecules on silicon and metals, lower against the gas than experiments do, and was off by 0.38 eV on average (76% of their mean size, or 3.7 decades in a rate at 250 °C), and rev-vdW-DF2 by 0.30 eV (59%). A second check judged r²SCAN+rVV10's mean errors by pass marks that we fixed beforehand. Its measurements are mostly of small molecules, and its desorptions mostly of weakly bound ones, near 200 K. The 55 free-energy barriers to desorption from metals were 22% off, mostly too high, which passes, but is no better than guessing one value for all (rev-vdW-DF2 was 30% off, mostly too low, and misses). Without Au and Ag r²SCAN+rVV10's error is 32%, which would miss. The 31 on bare oxides and graphite were 18% off, which passes (rev-vdW-DF2 was 29% off, and misses). The 20 prefactors of desorption were 1.5 decades off, mostly too high, which only just passes, but is no better than guessing one value for all. The 16 free-energy barriers to a first reaction on metals were 26% off, mostly too low, which misses (rev-vdW-DF2 was 26% off, mostly too low, and misses). The 14 free-energy barriers to a layer's decomposition on metals were 51% off, mostly too high, which misses, and is no better than guessing one value for all (rev-vdW-DF2 was 50% off, and misses). The worst was four times too high, in a perfect layer that left its fragments no free site, and 3 more layers gave no value. The 10 chances that a precursor reacts at a collision were 4.2 decades off, too high in 8, which misses, and is no better than guessing one value for all (rev-vdW-DF2 was 4.0 decades off, too high in 8, and misses). About half of those references are our estimates from the dose that saturates a face, whereas the calculation is for its best site. The 12 chances that H₂ or CH₄ reacts at a collision with a metal were 1.6 decades off, too high in 12, which passes (rev-vdW-DF2 was 1.0 decades off, too high in 10, and passes). The 43 full layers' densities were 27% off, which misses. On metals the outcome was right for 42 of 43 molecules that react on heating, and 18 of 27 that leave whole, which misses. Another 5 of its slowest cases hadn't ended. No rate was checked for a precursor of Mo, Ru or Hf, on a native oxide, or for any precursor on a layer.", "definitions": "Energies are electronic ones, in eV, with no zero-point term. A binding energy, a top and a reaction energy count from the surface and the molecule apart, and are negative where they lie lower. A reaction's top is its highest saddle, or what stands in for one, and its products may lie higher still. Its barrier is that top above the whole molecule's bound state, as it's given. No barrier was searched between that state and the gas or a path's start, so the desorption barrier is taken as the binding's size. A reaction's values are those of the site where its path was followed, and its product may lie lower at another. A table of the fastest reaction's rates takes each method's own fastest at each temperature. But on a layer each reaction's way in from the gas was followed too, and gives the top where it's the harder step. A layer's loss counts from the intact layer, with any co-reactant apart. It's that of one of the better-held molecules, so a weaker one may go sooner, and the last ones later. A method that has no value for it is given r²SCAN+rVV10's in the fates. Those and the uptakes are a freshly dosed layer's, before any co-reactant. A star marks what is bound to the surface, and ·H a molecule or ligand that has taken up a hydrogen.", "rates": {"about": "Rates are by transition-state theory, from each named method's energies on r²SCAN+rVV10's structures, with a value for each temperature. The spread is the range of the methods' logarithms. rev-vdW-DF2 and optB88-vdW are close kin, so their agreement shows little. Gases are ideal, with their translation, rigid rotation, symmetry number and spin. Calculated vibrations are r²SCAN+rVV10's harmonic ones, of the whole molecule and of the surface's light atoms that it engages. A small imaginary one counts as real, and any under 50 cm⁻¹ is raised to that. Vibrations from the clean face are r²SCAN+rVV10's harmonic ones for the same sort of state without the inhibitor, so they leave out any entropy that crowding takes. Estimated vibrations come from a rule of ours, which turns a gas's rigid motions into soft vibrations and is fitted to calculated ones, so their prefactors are only typical ones. On 919 calculated states, most of them outside that fit, it misses the free energy's thermal part by 12% on average (about 13-fold in a rate at 280 °C), and by far more with bulky ligands, so it's shifted to match a like calculated state where there is one. Every site is taken to cover 0.2 nm², to match the calculated one, to ignore its neighbours and to trap each molecule that strikes it while it's empty. Desorption follows from that by detailed balance. “At once” marks a constant over kT/h, about 10¹³ s⁻¹, where this theory fails and no spread is given. A reaction's rate is how fast an unreacted site is converted for good, if that were its only reaction. A product can fall back until its by-product leaves, or until a further step uses it up, which is assumed to take a second. Only the time that a site spends unreacted is counted, unless a reaction's note says otherwise, so a rate can exceed that step's. A reaction with no barrier, whose product lies below the bound molecule, is taken straight from the gas, with no wait as that molecule, so its rate is an upper limit. A layer's group that leaves as a molecule counts as lost only once it's in the gas. An H atom that splits off an arriving molecule on a metal is assumed not to return. The rate includes the wait for a molecule, so it can't exceed the collisions, and methods that all reach that limit may still differ on the barrier. Tunnelling, other conformers and a weakly bound molecule's free gliding are left out, so the spread isn't the whole error. These are single steps on an ideal face, and not rates of growth.", "celsius": [250, 400, 550], "pressures_Pa": {"precursor": 10, "inhibitor": 100, "co-reactant": 100}}, "surfaces": {"Mo(110)": {"is": "bare Mo(110)", "work_function_eV": {"r²SCAN+rVV10": 4.74}}, "TiO₂": {"is": "amorphous TiO₂ with 4.1 OH per nm²", "note": "This is one patch of 1.5 nm² of one glass, whose sites differ from each other and from other patches'. It has a hollow about 5 Å deep.", "slab's_band_edges_from_the_vacuum_eV": {"r²SCAN+rVV10": {"highest_filled": -7.82, "lowest_empty": -4.6}, "HSE06-D3(BJ)": {"highest_filled": -8.55, "lowest_empty": -4.15}}}}, "precursor_on_the_clean_surfaces": {"Mo(110)": {"doubts": ["Some of these results are doubtful; see the notes after them."], "whole_molecule": {"held_by": "4 bonds between its Mo and the face's Mo and 8 bonds between its Cl and the face's Mo", "shortest_distances_Å": {"its Mo to the face's Mo": 2.58, "its Cl to the face's Mo": 2.41}, "its_most_stretched_bond": "Mo–Cl, by 16%", "bader_charge_of_the_bound_molecule_e": -1.8, "binding_energy_eV": {"r²SCAN+rVV10": -6.78, "rev-vdW-DF2": -6.31, "optB88-vdW": -6.23, "spread": "0.55 eV (8%)"}, "vibrations": "calculated", "desorption": {"log10_prefactor_per_second_at_400_C": 17.4, "log10_rate_constant_per_second": {"r²SCAN+rVV10": [-46.6, -32.3, -23.3], "rev-vdW-DF2": [-42.0, -28.8, -20.4], "optB88-vdW": [-41.3, -28.2, -19.9], "spread": [5.3, 4.1, 3.4]}}}, "fastest_reaction_by_r²SCAN+rVV10_at_400_C": {"equation": "MoCl₅ → MoCl₄* + Cl*", "doubts": ["Some of these results are doubtful; see the notes after them."], "sort": "scission of its Mo–Cl bond", "bader_charge_of_the_gas's_atoms_at_its_end_e": -2.19, "reaction_energy_eV": {"r²SCAN+rVV10": -7.56, "rev-vdW-DF2": -6.98, "optB88-vdW": -6.85, "spread": "0.71 eV (9%)"}, "vibrations": "calculated", "notes_on_the_results": {"doubts": ["No barrier was found on the path to its product, so its rate is an upper limit."]}}, "notes_on_the_results": {"doubts": ["The search for poses also met a reacted state (MoCl₅ → MoCl₃* + Cl* + Cl*) at about -7.7 eV in r²SCAN+rVV10, below the bound molecule and every product on the surface that is given. No path to it is given, so the molecule may be held more firmly than these values and rates suggest."]}}, "TiO₂": {"doubts": ["Some of these results are doubtful; see the notes after them."], "whole_molecule": {"held_by": "1 bond between its Mo and the face's O, 2 bonds between its Cl and the face's Ti and 1 hydrogen bond between its Cl and the face's H", "shortest_distances_Å": {"its Mo to the face's O": 1.76, "its Cl to the face's Ti": 2.46, "its Cl to the face's H": 2.37}, "its_most_stretched_bond": "Mo–Cl, by 19%", "bader_charge_of_the_bound_molecule_e": -0.45, "binding_energy_eV": {"r²SCAN+rVV10": -1.52, "rev-vdW-DF2": -1.21, "optB88-vdW": -1.39, "HSE06-D3(BJ)": -1.62, "spread": "0.41 eV (27%)"}, "vibrations": "calculated", "desorption": {"log10_prefactor_per_second_at_400_C": 18.1, "log10_rate_constant_per_second": {"r²SCAN+rVV10": [4.8, 7.8, 9.6], "rev-vdW-DF2": [7.8, 10.1, 11.5], "optB88-vdW": [6.0, 8.7, 10.4], "HSE06-D3(BJ)": [3.8, 7.0, 9.0], "spread": [4.0, 3.1, 2.5]}}}, "fastest_reaction_by_r²SCAN+rVV10_at_400_C": {"equation": "O–H* + MoCl₅ → O–MoCl₄* + HCl", "sort": "exchange of its Cl with the face's O–H", "lengths_at_its_top_Å": {"O–H, parting": 1.07, "H–Cl, forming": 1.72, "Mo–O, forming": 1.89}, "reaction_energy_with_the_by_product_in_the_gas_eV": {"r²SCAN+rVV10": -1.39, "rev-vdW-DF2": -1.15, "optB88-vdW": -1.32, "HSE06-D3(BJ)": -1.6, "spread": "0.45 eV (32%)"}, "desorption_barrier_of_the_by_product_eV": {"r²SCAN+rVV10": 0.44, "rev-vdW-DF2": 0.35, "optB88-vdW": 0.41, "HSE06-D3(BJ)": 0.4, "spread": "0.09 eV (20%)"}, "vibrations": "calculated and estimated"}, "other_reactions": [{"equation": "MoCl₅ → MoCl₄* + Cl*, with one of the face's O pulled off it and onto the Mo", "r²SCAN+rVV10": {"reaction_energy_eV": -2.03}, "notes_on_the_results": {"doubts": ["At 400 °C its product mostly falls back."]}}], "notes_on_the_results": {"doubts": ["One of the face's protons moved to, or well towards, another atom under the bound molecule. The binding includes that, and no barrier to it was searched for.", "D3's coefficients for Mo switch near these structures, by a step of about 0.08 eV for each such atom, so HSE06-D3(BJ)'s values are less sure."]}}}, "inhibitor_on_the_clean_surfaces": {"Mo(110)": {"whole_molecule": {"held_by": "2 bonds between its O and the face's Mo and 4 bonds between its C and the face's Mo", "shortest_distances_Å": {"its O to the face's Mo": 2.08, "its C to the face's Mo": 2.26}, "its_most_stretched_bond": "C–O, by 18%", "bader_charge_of_the_bound_molecule_e": -1.02, "binding_energy_eV": {"r²SCAN+rVV10": -2.6, "rev-vdW-DF2": -2.31, "optB88-vdW": -2.25, "spread": "0.35 eV (13%)"}, "vibrations": "calculated", "desorption": {"log10_prefactor_per_second_at_400_C": 18.4, "log10_rate_constant_per_second": {"r²SCAN+rVV10": [-6.2, -0.7, 2.7], "rev-vdW-DF2": [-3.4, 1.5, 4.5], "optB88-vdW": [-2.9, 1.9, 4.9], "spread": [3.3, 2.6, 2.2]}}}, "fastest_reaction_by_r²SCAN+rVV10_at_400_C": {"equation": "butanal → C₄H₇O* + H*, by C–H scission", "doubts": ["Some of these results are doubtful; see the notes after them."], "sort": "scission of one of its C–H bonds", "lengths_at_its_top_Å": {"C–H, parting": 1.58}, "bader_charge_of_the_gas's_atoms_at_its_end_e": -1.55, "vibrations": "calculated", "log10_prefactor_per_second_at_400_C": 13.2, "notes_on_the_results": {"doubts": ["By r²SCAN+rVV10 at 400 °C its H could return within a second, so its rate holds only if that H is carried off."]}}}}, "inhibitor_layers": {"Mo(110)": {"form": "a layer of C₄H₇O from butanal, held by O–Mo and C–Mo bonds (butanal → C₄H₇O* + ½ H₂)", "molecules_in_the_cell": 9, "molecules_per_nm2": 5.9, "height_Å": 5.9, "bonds_to_the_face": {"C–Mo": {"for_each_molecule": 2.0, "mean_Å": 2.39}, "O–Mo": {"for_each_molecule": 2.4, "mean_Å": 2.19}}, "share_of_the_face_hidden_from_above": 1.0, "widest_opening_from_above_Å": 0.3, "widest_opening_with_one_missing_Å": 0.4, "energy_of_adding_the_first_eV": {"r²SCAN+rVV10": -2.38, "rev-vdW-DF2": -2.19, "optB88-vdW": -2.13, "spread": "0.25 eV (11%)"}, "loss_by_H₂": {"equation": "C₄H₇O* + H₂ → butanal + H*", "doubts": ["Some of these results are doubtful; see the notes after them."], "reaction_energy_with_the_by_product_in_the_gas_eV": {"r²SCAN+rVV10": 0.95, "rev-vdW-DF2": 0.86, "optB88-vdW": 1.01, "spread": "0.15 eV (16%)"}, "vibrations": "calculated", "log10_rate_per_molecule_per_second": {"r²SCAN+rVV10": [-3.7, -1.8, -0.6], "rev-vdW-DF2": [-4.6, -2.5, -1.1], "optB88-vdW": [-3.6, -1.7, -0.5], "spread": [1.0, 0.8, 0.6]}, "notes_on_the_results": {"doubts": ["Its saddle is very loose, or another motion's.", "This is of H₂'s binding. No bound state of the whole molecule was found.", "The layer is crowded, in that its weakest molecule gains 1.8 eV less than a lone one in r²SCAN+rVV10. Any one molecule's loss can relieve that, so a fast loss may only thin the layer."]}}}, "TiO₂": {"no_layer": "No layer was built, since by r²SCAN+rVV10 the whole molecule leaves within a second even at 100 °C, and no reaction that was found would leave a lasting product within an hour at 1 kPa and up to 400 °C."}}, "precursor_on_a_layer_with_one_molecule_missing": {"Mo(110)": {"cell": "1.54 nm², with 184 atoms in the slab and its layer, 2×2 k-points and a cutoff of 540 eV", "doubts": ["Some of these results are doubtful; see the notes after them."], "whole_molecule": {"held_by": "the charge that it has traded with the surface, with no bond or hydrogen bond, going by distances", "shortest_distances_Å": {"its Cl to an inhibitor's H": 2.66}, "height_of_its_Mo_above_the_undisturbed_layer's_highest_heavy_atom_Å": 1.1, "bader_charge_of_the_bound_molecule_e": -0.81, "binding_energy_eV": {"r²SCAN+rVV10": -1.83, "rev-vdW-DF2": -1.4, "optB88-vdW": -1.67, "spread": "0.43 eV (23%)"}, "vibrations": "estimated", "desorption": {"log10_prefactor_per_second_at_400_C": 16.8, "log10_rate_constant_per_second": {"r²SCAN+rVV10": [0.6, 4.2, 6.5], "rev-vdW-DF2": [4.7, 7.5, 9.1], "optB88-vdW": [2.2, 5.5, 7.5], "spread": [4.1, 3.3, 2.6]}}}, "fastest_reaction_by_r²SCAN+rVV10_at_400_C": {"doubts": ["Some of these results are doubtful; see the notes after them."], "sort": "scission of its Mo–Cl bond", "reaction_energy_eV": {"r²SCAN+rVV10": -2.86, "rev-vdW-DF2": -2.04, "optB88-vdW": -2.21, "spread": "0.82 eV (29%)"}, "vibrations": "from the clean face and estimated", "log10_prefactor_per_second_at_400_C": 12.4, "notes_on_the_results": {"doubts": ["A constrained structure stands in for its transition state, so its rate is rough.", "Its top is a structure with the whole precursor held where its way in between the inhibitors was hardest in the learned potential. That top, and so the barrier, are those of getting in between the inhibitors, and not of the change in bonds.", "The search moved inhibitors by up to 1.9 Å across the face, and the energies include that. No barrier to those moves was calculated, so the layer may block more than this shows.", "Other bonds changed too, or an inhibitor was pushed up, and the energies include that."]}}, "notes_on_the_results": {"doubts": ["The bound precursor is partly or wholly an ion, with no bond to the face or the layer. Such ions repel, so this binding holds only for about one to a cell, and doesn't show that they would fill the sites. No hybrid checked that transfer of charge, which semilocal functionals tend to overstate."]}}}, "comparison": {"about": "These are calculated steps on ideal slabs, and no forecast of whether or where a film grows, even where the methods agree. A rule that we built on such steps called 22 of 50 published cases of selective deposition rightly (44%), where always saying “no selectivity” gets 25. What follows comes from the same states as the rates above. The precursor's uptake is how often an empty site gains it for at least a second. Where the bound molecule stays that long, every collision is assumed to count, less any that a calculated saddle before that state turns back. Otherwise it's the collisions times the chance of its likeliest reaction that leaves its central atom there. It has a range where a product can fall back or carry that atom off, or where the whole molecule, if it ignored its neighbours, would fill most sites but leaves within a second, as the further step that uses that state up takes a second or no time. Where r²SCAN+rVV10 has a by-product leave within that second, its calculated exit is the further step, and gives no range. By our own criterion the inhibitor stays where a lone molecule takes the layer's form within 100 s at 100 Pa, and then can't return to the gas within a second. A form that loses an H to a metal, or an acidic one to a bare metallic nitride's N or a metal's adsorbed O (whose hop to the metal is assumed), stays instead unless it's over 0.2 eV uphill in free energy, with that H adsorbed or gone as H₂ at 0.1 Pa, and always where we lack the H's energy. The layer is then taken to be complete, unless heat removes one of its molecules, or takes one over the top of a scission on a metal (other than a β hydrogen's), within a second, which may only thin it, and the precursor then has no rate. Nor has it where a form that wouldn't last crosses such a top, or loses one of two fragments other than H, sooner than it returns to the gas. Otherwise, where no form stays the surface is taken to be clean, though a few molecules may still break there, and where only another form does, whose layer wasn't calculated, the precursor has no rate. A layer is full by our own cut-off on what a further molecule gains, and a missing molecule's site is as it was before the inhibitor came. Further bonds, cross-links and reactions of a molecule's leftover ligands are left out, and only a few sorts of loss were searched. A form that has given off a by-product is assumed not to return, though on a hydroxylated oxide it might, by taking a neighbouring OH's proton.", "the_inhibitor's_fate": {"Mo(110)": {"note": "These leave out its decomposition, which has no calculated rate.", "r²SCAN+rVV10": ["stays unless it decomposes", "stays but may not fill its layer", "stays but may not fill its layer"], "rev-vdW-DF2": ["stays but may not fill its layer", "stays but may not fill its layer", "stays but may not fill its layer"], "optB88-vdW": ["stays but may not fill its layer", "stays but may not fill its layer", "stays but may not fill its layer"]}, "TiO₂": {"r²SCAN+rVV10": ["doesn't stay", "doesn't stay", "doesn't stay"], "rev-vdW-DF2": ["doesn't stay", "doesn't stay", "doesn't stay"], "optB88-vdW": ["doesn't stay", "doesn't stay", "doesn't stay"], "HSE06-D3(BJ)": ["doesn't stay", "doesn't stay", "doesn't stay"], "ωB97M-V": ["doesn't stay", "doesn't stay", "doesn't stay"]}}, "log10_of_the_precursor's_uptake_on_Mo(110)_over_that_on_TiO₂": {"without the inhibitor": {"r²SCAN+rVV10": [0.0, 0.4], "rev-vdW-DF2": [0.3, "0.0 to 1.2", "0.1 to 1.9"], "optB88-vdW": [0.0, 0.2, 0.8]}}, "at_400_C": {"the inhibitor": "By r²SCAN+rVV10, on Mo(110) the inhibitor stays but may not fill its layer, and on TiO₂ it doesn't stay. On Mo(110) H₂ removes a better-held molecule of the layer in very roughly 10^2 s (C₄H₇O* + H₂ → butanal + H*, +0.9 eV), which may only thin it, as it's crowded. What that leaves can differ from the calculated gap. On Mo(110) the full layer's free energy is about 0.4 eV a cell above that of 6 of its 9 molecules, with its by-product at 0.1 Pa, so it may not fill. On Mo(110) no rate is given for the layer's loss by heat. On TiO₂ the inhibitor might stay by a reaction that was only partly calculated. The film's own surface is like Mo(110), so in this model further doses of the inhibitor would fare on the film as they do there.", "without the inhibitor": "By r²SCAN+rVV10, on Mo(110) the precursor binds by 6.8 eV and stays, and is assumed to be taken up at every collision, which is an upper limit, as any barrier on its way in is left out. On TiO₂ the precursor is taken up by reacting (O–H* + MoCl₅ → O–MoCl₄* + HCl), at about 10^4 s⁻¹. Its calculated uptake is within tenfold on the two by r²SCAN+rVV10 and optB88-vdW, but left undecided between the two by rev-vdW-DF2. It's over 1 s⁻¹ on both by all 3 methods."}}, "run_times": {"about": "Measured hours of all the calculations that this pair draws on, most of which other records share. A card is a GPU.", "programs": ["dft", "dft", "PET-MAD-S 1.6.0", "simple-dftd3 1.7"], "r²SCAN+rVV10": {"core_hours": 1603.34, "card_hours": 0.29}, "rev-vdW-DF2": {"core_hours": 233.36}, "optB88-vdW": {"core_hours": 183.9}, "HSE06-D3(BJ)": {"core_hours": 0.12, "card_hours": 0.15}, "ωB97M-V": {"core_hours": 0.21, "card_hours": 0.17}, "searches, and other runs": {"core_hours": 567.56, "card_hours": 0.29}}}